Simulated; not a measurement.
{"title": "the first reaction of F₂ near the C–C back bond of (*C)₃CH, on diamond(111), with one H on each top C atom", "sort": "an etchant's first reaction at a bond", "process": "chemical etching, by neutral molecules or atoms in a vacuum, with no ions, light or solvent", "equation": "the surface + F₂(g) → 2 F (near the surface, with no covalent bond to it), with none of the surface's bonds parted, where those two aren't free atoms, but lie 2.0 Å apart as the molecule's anion", "notation": "A star marks an atom that is bound to the rest of the solid, a dot a dangling bond, and (g) one molecule or atom in the gas.", "surface": "diamond(111), with one H on each top C atom.", "molecules": ["F₂, fluorine"], "method": {"slab": "The slab was cut from the bulk crystal, with 3 bilayers and an H-capped back. The lowest bilayer and its H are held. For this record DFT relaxed all but the 48 held atoms of the slab's 128 (C₉₆H₃₂), in a periodic cell of 10.06 by 10.06 Å at 120° (0.88 nm²) that is 22.5 Å high. The cell's sides and the held atoms' places were set beforehand, with our DFT code, another plane-wave PAW code.", "dft": "Plane-wave PAW DFT in VASP 6.6.1, with a cutoff of 500 eV, a 2×2 mesh of k-points shifted from Γ by 0.5 and 0.5 of a step, Gaussian smearing of 0.01 eV and a dipole correction. Each gas is one molecule in a box, at the same cutoff. The PAW datasets are VASP's C_GW_new, F_GW_new and H_GW, whose projectors are applied in real space on slabs. Structures were converged on r²SCAN+rVV10's own forces, to 0.03 eV/Å unless a doubt says otherwise, by our optimiser, in which a learned potential only chooses the next point. Each energy is then a single point from a fresh start, with its total moment held at a whole number. Where a closed shell on a slab had orbitals that polarise easily, or a narrow gap, a start with opposed moments was tried too, and a triplet if that won, if the gap was narrow or, in r²SCAN+rVV10, if one atom had filled and empty levels close together. A molecule with a small gap was tried at other total moments. Other methods began from r²SCAN+rVV10's moments, and on a slab kept an open shell's total. The lowest state is given, and that search can miss a lower one. The values in HSE06-D3(BJ), rev-vdW-DF2 and RPBE are such single points on r²SCAN+rVV10's structures, and not those methods' own minima or saddles. RPBE has no dispersion term, so can put a state that dispersion binds, as it does a large adsorbed molecule, far too high. Short launches in RPBE start each run, seed its spins, and print the charges of r²SCAN+rVV10's orbitals, which they then hold still. Their energies and forces, of which VASP can warn, aren't used. HSE06's exact exchange is on VASP's coarser grid (PRECFOCK = Fast), which by an estimate puts about 1% of such cases off by 0.02 to 0.05 eV, or over 10% of a small value.", "search": "Paths were searched with the potential PET-MAD (PET-MAD-S 1.6, learned from r²SCAN without spin), with D3(BJ) added. From 7 choices of reacting atoms it relaxed 80 poses with the bonds half made, tried to climb from 13 of them to saddles, and drove the bonds from 10 other starts, and found 10 paths, repeats included. The choices were of these sorts: end on; side on. One of the lowest paths was then tried in DFT. A lower path, or another reaction altogether, may exist. Any barrier between the gas and the path's start wasn't searched for in DFT. Beside those counts, a second search from 32 new starts, with another learned potential, offered DFT two further paths. Paths that begin after some other reaction were refused.", "zero_point_terms": "They are harmonic, from the vibrations of 12 atoms at and around the reacting bonds, with all the others held. DFT's are from central differences of 0.03 Å, which soften the turning of an X–H, so that a free H₂'s or HF's reads up to about 200i cm⁻¹. "}, "known_errors": ["Where 17 saddles from the same search were set against experiments, mostly for small molecules on silicon and metals, r²SCAN+rVV10's energy from the gas was off by 0.38 eV on average (70% of their mean size), and too low in 16. Against seven measured activation energies of eliminations from silanes, halodisilanes and germanes in the gas, r²SCAN+rVV10 with zero-point terms was off by 0.18 eV on average (8%), and missed our mark on the changes between like reactions (0.28 eV off, or about 100% of their mean size). On those molecules ωB97M-V (7%) and CCSD(T) (5%) met our marks. The highest step of one atom's removal didn't predict the measured activation energies of eight whole etches of Si and SiO₂, and missed our mark. Three of those, all by halogens or their atoms, had a stage for which no path to a stable product was found, and the other five were off by 0.8 eV on average (about 80%). These checks, and any counts of repeated searches, are from calculations in our DFT code, another code. The quickest 26 of 28 steps that were searched afresh in both codes had the same sort of outcome, though in one a search found only a part of the path. Their r²SCAN+rVV10 barriers and other energies differed by a mean 0.018 eV (under 2%), and by at most 0.05 eV but for two reaction energies (0.13 and 0.28 eV), whose searches probably found different products. The other 2 weren't compared.", "In a random 44 steps with a whole barrier, a harder search from another seed moved that by a mean 0.04 eV (3%), and lowered no highest saddle by over 0.05 eV, but in two it found only a barrier 0.3 or 0.5 eV (5 or 48%) higher. Of eight with a partial or stray path, it lowered one by 1.05 eV (75% of those barriers' mean). Of 11 with no barrier, it gave a saddle in one. ", "Energies are electronic ones, extrapolated to no smearing, with no zero-point, thermal or entropy terms and no spin–orbit coupling. They hold for this slab and coverage, and the slab's size wasn't varied for this case.", "Only this bond was searched, so the etchant may react more easily at another. "], "doubts": ["Some of these results are doubtful; see the notes after them."], "reacting_bonds": {"mechanism_searched": "A search for the cleavage of just this bond found no path from the whole etchant and surface. So this one asked only for one F–F bond's parting beside it, and the equation tells what followed.", "how_the_search_began": "side on", "bonds_to_break": ["F129–F130"], "pairs_that_the_search_drew_together": ["C81–F129", "C77–F130"], "bonds_free_to_break_or_stay": ["C81–C77"]}, "outcome": "No barrier was found along this path. DFT followed it downhill to the reacted state. It starts 0.78 eV below the reactants apart, with the gas's nearest atom 2.4 Å from one of the surface's.", "values": [{"quantity": "barrier from the path's start to its end", "definition": "No saddle was found, in r²SCAN+rVV10. The other methods didn't test that.", "eV": {"r²SCAN+rVV10": 0.0}}, {"quantity": "reaction energy", "definition": "The energy of the path's end less that of the reactants apart. It's negative where the step releases energy. The product is the minimum in which this path ends, and may not be the lowest.", "eV": {"r²SCAN+rVV10": -1.17, "HSE06-D3(BJ)": -0.41, "rev-vdW-DF2": -1.09, "RPBE": -0.86}, "agreement": "The slab's 3 methods with dispersion agree on the sign, and span 0.76 eV, or 65% of r²SCAN+rVV10's value. RPBE, without dispersion, has the same sign as r²SCAN+rVV10.", "zero_point_term_to_add_eV": {"r²SCAN+rVV10": -0.01}}], "notes": ["HSE06-D3(BJ)'s values, and any that build on them, are less sure for the path's end, where r²SCAN+rVV10's gap is under 0.3 eV, since exact exchange on so few k-points can open a false gap."], "states": {"about": "All of these are r²SCAN+rVV10's, unless a key names another method. An atom's number is its place in the cell, and a bonded neighbour is any atom within about 1.3 times the sum of the covalent radii, which at a saddle can be a mere contact. Energies count from the surface before the step, with any arriving gas far away. Stiff vibrations are the harmonic ones above 1300 cm⁻¹, of the atoms around the reacting bonds alone. An atom's moment is that within its Voronoi cell. A slab's gap and edges are those of the whole thin slab at its k-points, surface states and underside included, so they aren't the material's own. Those points omit Γ, so they can overstate even the slab's gap, and serve only to compare states. Where a molecule has no bound empty level, its LUMO is a state of its box. The dipole is the whole cell's, and is positive where its positive end is on top. Bader's charges are from VASP's smooth valence density, in basins that critic2 found, and in tests lay up to 0.23 e from those of our DFT code (about 6% of Si's, and 10% of H's). ", "in_order": [{"state": "the surface before the step", "is": "a minimum", "lengths_Å": {"C81–C77": 1.53}, "stiff_vibrations_per_cm": [1304, 1319, 1353, 2921, 2921, 2930], "bonded_neighbours_Å": {"C77": "C82 1.53, C81 1.53, C93 1.53, C49 1.55", "C81": "H113 1.11, C80 1.53, C65 1.53, C77 1.53"}, "bader_charges_e": {"C77": 0.01, "C81": 0.02}, "gap_eV": {"r²SCAN+rVV10": 3.38, "HSE06-D3(BJ)": 3.75}, "band_edges_from_the_vacuum_eV": {"r²SCAN+rVV10": {"highest_filled": -3.98, "lowest_empty": -0.59}, "HSE06-D3(BJ)": {"highest_filled": -4.41, "lowest_empty": -0.66}}, "dipole_e_Å": -0.03}, {"state": "the arriving gas", "is": "a molecule of F₂", "lengths_Å": {"F129–F130": 1.4}, "bonded_neighbours_Å": {"F129": "F130 1.40", "F130": "F129 1.40"}, "bader_charges_e": {"F129": 0.0, "F130": 0.0}, "homo_lumo_gap_eV": {"r²SCAN+rVV10": 4.66, "HSE06-D3(BJ)": 7.13}}, {"state": "the path's start", "is": "no minimum, but the point from which DFT's free relaxation began, as the potential's search placed it", "energy_eV": -0.78, "lengths_Å": {"F129–F130": 1.91, "C81–F129": 3.66, "C77–F130": 3.74, "C81–C77": 1.53}}, {"state": "the path's end", "is": "a minimum", "energy_eV": -1.17, "lengths_Å": {"F129–F130": 1.98, "C81–F129": 3.02, "C77–F130": 3.16, "C81–C77": 1.53}, "stiff_vibrations_per_cm": [1301, 1304, 1323, 1338, 1388, 2972, 2994, 3003], "bonded_neighbours_Å": {"C77": "C81 1.53, C82 1.54, C93 1.54, C49 1.54", "C81": "H113 1.10, C80 1.53, C77 1.53, C65 1.54", "F129": "none", "F130": "none"}, "bader_charges_e": {"C77": 0.02, "C81": -0.05, "F129": -0.46, "F130": -0.46, "sum over the atoms from the gas": -0.92}, "moments_muB": {"cell": 2.0, "F130": 0.5, "F129": 0.5}, "gap_eV": {"r²SCAN+rVV10": 0.0, "HSE06-D3(BJ)": 0.0}, "dipole_e_Å": -1.47}]}, "structures": {"about": "Positions in Å of the reacting groups and the atoms that hold them, with the vacuum along +z. The minima and saddles are r²SCAN+rVV10's. The slab is periodic in its plane, so two bonded atoms may be printed a cell apart.", "the path's start": "C49 0.00 5.81 9.67; C65 2.51 5.81 11.21; C77 0.00 5.81 11.21; C80 1.26 3.63 11.22; C81 1.25 5.09 11.72; C82 0.00 7.26 11.72; C93 -1.26 5.09 11.71; H113 1.24 5.10 12.82; F129 1.60 6.21 15.18; F130 -0.22 5.69 14.95", "the path's end": "C49 0.00 5.81 9.67; C65 2.51 5.81 11.21; C77 0.00 5.81 11.21; C80 1.26 3.64 11.21; C81 1.26 5.08 11.71; C82 0.00 7.26 11.71; C93 -1.26 5.08 11.71; H113 1.24 5.12 12.81; F129 1.66 6.44 14.38; F130 -0.20 5.77 14.36"}, "notes_on_the_results": {"doubts": ["The total spin changes between the reactants apart and the path's start. The crossing between the spin states wasn't calculated, and may lie higher or slow the step.", "In the path's end the gas has no covalent bond to the surface, but has taken 0.9 of an electron from it by Bader's charges, and the gap is only 0.00 eV. Semilocal DFT favours such a transfer, so that state is probably too low.", "In the path's end the slab has no gap over its k-points, as where a carrier spreads through it, so its total moment is only the one that was imposed. "]}, "run_times": ["search for the step's paths with the learned potential PET-MAD and D3(BJ), 2 runs (130 atoms): 1,822 to 6,031 s each on 16 vCPUs (AMD EPYC).", "starts for a second search with the learned potential PET-MAD and D3(BJ), 2 runs (130 atoms): 172 to 260 s each on 8 vCPUs (AMD EPYC, Intel Xeon).", "searches for saddles and their ends with a learned potential, and not DFT, 2 runs (130 atoms): 41 to 246 s each on one shared H100.", "search for the lowest product with the learned potential PET-MAD and D3(BJ) (130 atoms): 284 s on 16 vCPUs (AMD EPYC).", "r²SCAN+rVV10 relaxation in VASP, with the learned potential PET-MAD choosing the steps, 5 runs (128 to 130 atoms): 281 to 26,444 s each on 32 vCPUs (AMD EPYC, Intel Xeon).", "r²SCAN+rVV10 single point in VASP, after a rough start in RPBE, 8 runs (128 to 130 atoms): 210 to 13,413 s each on 32 vCPUs (AMD EPYC).", "r²SCAN+rVV10 relaxation of a molecule in VASP, with the learned potential PET-MAD choosing the steps (2 atoms): 123 s on 8 vCPUs (AMD EPYC).", "r²SCAN+rVV10 single point of a molecule in VASP, after a rough start in RPBE (2 atoms): 95 s on 8 vCPUs (AMD EPYC).", "single points on a second search's paths with the learned potential PET-MAD and D3(BJ) (130 atoms): 41 s on 4 vCPUs (Intel Xeon).", "r²SCAN+rVV10 search for saddles and their ends in VASP, with the learned potential PET-MAD choosing the steps, 2 runs (130 atoms): 5,162 to 9,351 s each on 32 vCPUs (AMD EPYC, Intel Xeon).", "rev-vdW-DF2 single point of a molecule in VASP, after a rough start in RPBE (2 atoms): 82 s on 8 vCPUs (AMD EPYC).", "RPBE single point of a molecule in VASP, after a rough start in RPBE (2 atoms): 48 s on 8 vCPUs (AMD EPYC).", "HSE06-D3(BJ) single point of a molecule in VASP, after a rough start in RPBE (2 atoms): 30 s on 8 vCPUs (AMD EPYC).", "rev-vdW-DF2 single point in VASP, after a rough start in RPBE (128 atoms): 244 s on 16 vCPUs (AMD EPYC).", "RPBE single point in VASP, after a rough start in RPBE (128 atoms): 210 s on 16 vCPUs (AMD EPYC).", "HSE06-D3(BJ) single point in VASP, after a rough start in RPBE, 2 runs (128 to 130 atoms): 1,375 to 8,626 s each on 32 vCPUs (AMD EPYC).", "rev-vdW-DF2 single point in VASP, after a rough start in RPBE (130 atoms): 1,582 s on 32 vCPUs (AMD EPYC).", "RPBE single point in VASP, after a rough start in RPBE (130 atoms): 592 s on 32 vCPUs (Intel Xeon).", "r²SCAN+rVV10 force constants by finite differences in VASP, 2 runs (128 to 130 atoms): 5,454 to 8,067 s each on 32 vCPUs (AMD EPYC).", "r²SCAN+rVV10 force constants by finite differences in VASP (2 atoms): 323 s on 8 vCPUs (AMD EPYC).", "search for open lines to the bond with the learned potential PET-MAD and D3(BJ) (130 atoms): 1,074 s on 16 vCPUs (AMD EPYC)."]}